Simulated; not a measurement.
{"series": "H that leaves one passivated site, to end in a back bond (at H183, a dangling bond on Si, backed by three C) in a stack of SiO₂ on the polar faces of 4H-SiC, by the charge", "what_changes": "the charge", "about": "These values are gathered from the members' own records, and the series may have further members that aren't given here. A pair of members is compared in the methods that have both. The methods disagree on it if two put it in opposite orders, each by more than any stated margin, and it's otherwise too close to tell if one is within that margin. Signs are counted likewise. A percentage is null where the mean size is within the margin. Agreement between methods doesn't show that they're right.", "quantities": [{"quantity": "the reverse barrier, in eV", "methods_and_checks": [{"for": ["−1", "+1"], "about": "Plane-wave PAW DFT, with waves that fade out about a cutoff of 510 eV and end at 561, the one k-point (¼, ¼, ¼) and 0.01 eV of Gaussian smearing. A learned potential proposed each route, and r²SCAN and HSE06 each relaxed its ends and its elastic band, unless a member's note says otherwise. The other hybrids are single points on HSE06's path, and the other functionals on r²SCAN's. Each member has its own lowest route, so the partner atoms can differ, as well as what the series changes. A route has a start and an end. Each is this route's own local minimum, with the reactants or the products side by side, and their lowest form can lie well under it. Against 10 measured activation energies of H₂'s reaction with dangling bonds and of the H's loss, with zero-point terms, HSE06 was 0.35 eV off on average (16% of their size). That missed our marks, but beat predicting no change between like cases. The others' mean misses were: HISS 0.36 eV (17%), r²SCAN 0.39 eV (18%). At the Si and Ge of a channel, its barriers counted from H₂ in the gas were on average 0.33 eV too low (21%), and its energies to free an H atom 0.48 eV too high (18%). Some of the measured barriers count from H₂ dissolved in the oxide, which could move that first error by 0.1 eV (6%) either way. Those are all in Si, SiGe, SiC or SiO₂, and no other material's, passivant's or step's energy was checked. For SiO₂ on the polar faces of 4H-SiC, the HSE06 barrier for holes from 4H-SiC into amorphous SiO₂, at its (0001) face, is 0.64 eV (23%) under the median of 4 laboratories' measurements, which span 1.1 eV. For SiO₂ on the polar faces of 4H-SiC, the HSE06 barrier for electrons from the valence edge of 4H-SiC into amorphous SiO₂, at its (0001) face, is 0.72 eV (12%) under one laboratory's measurement."}, {"for": ["no added charge"], "about": "Plane-wave PAW DFT, with waves that fade out about a cutoff of 510 eV and end at 561, the one k-point (¼, ¼, ¼) and 0.01 eV of Gaussian smearing. A learned potential proposed each route, and r²SCAN and HSE06 each relaxed its ends and its elastic band, unless a member's note says otherwise. The other hybrids are single points on HSE06's path, and the other functionals on r²SCAN's. Each member has its own lowest route, so the partner atoms can differ, as well as what the series changes. A route has a start and an end. Each is this route's own local minimum, with the reactants or the products side by side, and their lowest form can lie well under it. Against 10 measured activation energies of H₂'s reaction with dangling bonds and of the H's loss, with zero-point terms, HSE06 was 0.35 eV off on average (16% of their size). That missed our marks, but beat predicting no change between like cases. The others' mean misses were: HISS 0.36 eV (17%), r²SCAN 0.39 eV (18%). At the Si and Ge of a channel, its barriers counted from H₂ in the gas were on average 0.33 eV too low (21%), and its energies to free an H atom 0.48 eV too high (18%). Some of the measured barriers count from H₂ dissolved in the oxide, which could move that first error by 0.1 eV (6%) either way. Those are all in Si, SiGe, SiC or SiO₂, and no other material's, passivant's or step's energy was checked."}], "members": [{"member": "−1", "note": "It breaks C155–Si171 and Si171–H283. It forms C155–H283. In HSE06 and r²SCAN H283 ends on C155 alone, and not midway in a bond.", "HSE06": 0.39, "HISS": 0.44, "r²SCAN": 0.32}, {"member": "no added charge", "note": "It breaks C155–Si171. It forms C155–H283.", "HSE06": 0.23, "HISS": 0.3, "r²SCAN": 0.17, "RPBE": 0.16}, {"member": "+1", "note": "It forms C155–H283. In r²SCAN the program warned that an end may lie above its minimum, which would make the barrier from it too low. In r²SCAN the path dips at least 0.07 eV under its start on that side of the top, so the barrier from that dip is higher.", "HSE06": 0.09, "HISS": 0.14, "r²SCAN": 0.08}], "agreement": {"margin": 0.05, "all methods": {"on_each_member's_sign": {"agree": 3, "disagree": 0}, "on_each_pair's_order": {"agree": 3, "disagree": 0}}, "HISS against HSE06": {"on_each_member's_sign": {"agree": 3, "disagree": 0}, "on_each_pair's_order": {"agree": 3, "disagree": 0}, "mean_difference": 0.0567, "mean_absolute_difference_as_percent_of_the_mean_size": 23.9, "mean_absolute_difference_in_changes_between_members_as_percent_of_their_mean_size": 6.7}, "r²SCAN against HSE06": {"on_each_member's_sign": {"agree": 3, "disagree": 0}, "on_each_pair's_order": {"agree": 3, "disagree": 0}, "mean_difference": -0.0467, "mean_absolute_difference_as_percent_of_the_mean_size": 19.7, "mean_absolute_difference_in_changes_between_members_as_percent_of_their_mean_size": 20.0}}}, {"quantity": "the top's height over the separated reactants, with the site neutral, any molecule in the gas and any carrier at the band edge of 4H-SiC, in eV", "methods_and_checks": [{"for": ["−1", "+1"], "about": "Plane-wave PAW DFT, with waves that fade out about a cutoff of 510 eV and end at 561, the one k-point (¼, ¼, ¼) and 0.01 eV of Gaussian smearing. A learned potential proposed each route, and r²SCAN and HSE06 each relaxed its ends and its elastic band, unless a member's note says otherwise. The other hybrids are single points on HSE06's path, and the other functionals on r²SCAN's. Each member has its own lowest route, so the partner atoms can differ, as well as what the series changes. A route has a start and an end. Each is this route's own local minimum, with the reactants or the products side by side, and their lowest form can lie well under it. Against 10 measured activation energies of H₂'s reaction with dangling bonds and of the H's loss, with zero-point terms, HSE06 was 0.35 eV off on average (16% of their size). That missed our marks, but beat predicting no change between like cases. The others' mean misses were: HISS 0.36 eV (17%), r²SCAN 0.39 eV (18%). At the Si and Ge of a channel, its barriers counted from H₂ in the gas were on average 0.33 eV too low (21%), and its energies to free an H atom 0.48 eV too high (18%). Some of the measured barriers count from H₂ dissolved in the oxide, which could move that first error by 0.1 eV (6%) either way. Those are all in Si, SiGe, SiC or SiO₂, and no other material's, passivant's or step's energy was checked. For SiO₂ on the polar faces of 4H-SiC, the HSE06 barrier for holes from 4H-SiC into amorphous SiO₂, at its (0001) face, is 0.64 eV (23%) under the median of 4 laboratories' measurements, which span 1.1 eV. For SiO₂ on the polar faces of 4H-SiC, the HSE06 barrier for electrons from the valence edge of 4H-SiC into amorphous SiO₂, at its (0001) face, is 0.72 eV (12%) under one laboratory's measurement."}, {"for": ["no added charge"], "about": "Plane-wave PAW DFT, with waves that fade out about a cutoff of 510 eV and end at 561, the one k-point (¼, ¼, ¼) and 0.01 eV of Gaussian smearing. A learned potential proposed each route, and r²SCAN and HSE06 each relaxed its ends and its elastic band, unless a member's note says otherwise. The other hybrids are single points on HSE06's path, and the other functionals on r²SCAN's. Each member has its own lowest route, so the partner atoms can differ, as well as what the series changes. A route has a start and an end. Each is this route's own local minimum, with the reactants or the products side by side, and their lowest form can lie well under it. Against 10 measured activation energies of H₂'s reaction with dangling bonds and of the H's loss, with zero-point terms, HSE06 was 0.35 eV off on average (16% of their size). That missed our marks, but beat predicting no change between like cases. The others' mean misses were: HISS 0.36 eV (17%), r²SCAN 0.39 eV (18%). At the Si and Ge of a channel, its barriers counted from H₂ in the gas were on average 0.33 eV too low (21%), and its energies to free an H atom 0.48 eV too high (18%). Some of the measured barriers count from H₂ dissolved in the oxide, which could move that first error by 0.1 eV (6%) either way. Those are all in Si, SiGe, SiC or SiO₂, and no other material's, passivant's or step's energy was checked."}], "members": [{"member": "−1", "note": "It breaks C155–Si171 and Si171–H283. It forms C155–H283. In HSE06 and r²SCAN H283 ends on C155 alone, and not midway in a bond.", "HSE06": 3.51, "HISS": 3.62, "r²SCAN": 3.47}, {"member": "no added charge", "note": "It breaks C155–Si171. It forms C155–H283.", "HSE06": 3.36, "HISS": 3.6, "r²SCAN": 3.3, "RPBE": 3.15}, {"member": "+1", "note": "It forms C155–H283. In r²SCAN the program warned that an end may lie above its minimum, which would make the barrier from it too low. In r²SCAN the path dips at least 0.07 eV under its start on that side of the top, so the barrier from that dip is higher.", "HSE06": 1.84, "HISS": 1.7, "r²SCAN": 2.19}], "agreement": {"margin": 0.05, "all methods": {"on_each_member's_sign": {"agree": 3, "disagree": 0}, "on_each_pair's_order": {"agree": 2, "disagree": 0, "too_close_to_tell": 1}}, "HISS against HSE06": {"on_each_member's_sign": {"agree": 3, "disagree": 0}, "on_each_pair's_order": {"agree": 2, "disagree": 0, "too_close_to_tell": 1}, "mean_difference": 0.07, "mean_absolute_difference_as_percent_of_the_mean_size": 5.6, "mean_absolute_difference_in_changes_between_members_as_percent_of_their_mean_size": 22.8}, "r²SCAN against HSE06": {"on_each_member's_sign": {"agree": 3, "disagree": 0}, "on_each_pair's_order": {"agree": 3, "disagree": 0}, "mean_difference": 0.0833, "mean_absolute_difference_as_percent_of_the_mean_size": 5.2, "mean_absolute_difference_in_changes_between_members_as_percent_of_their_mean_size": 24.6}}}]}